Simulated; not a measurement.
{"formula": "K4Ru2OCl10", "space_group": "I4/mmm", "property": "surface energy and band edges", "of": {"face": "(1 0 1)", "terminations": ["K, with 2 Cl at 0.96 Å beneath it as cut", "2 Cl, with KCl at 0.68 Å beneath it as cut"]}, "method": {"name": "r²SCAN+rVV10 on a slab", "program": "dft"}, "notes": ["The cut breaks 15.5 K–Cl (3.15 to 3.53 Å) and 1.6 K–O (3.53 Å) bonds per nm², for the two new faces together.", "The slab's two sides differ, so its energy and stress are their means, and any pair of numbers is in the order of the terminations.", "The slab is bare and stoichiometric. A learned potential (PET-OMat) chose its cut."], "caution": "Some of these results are doubtful; see the notes after them.", "structure": {"cell": {"a": 7.055, "c": 16.827}, "sites": [["K", "4c", 0, 0.5, 0], ["K", "4d", 0, 0.5, 0.25], ["Ru", "4e", 0, 0, 0.1059], ["O", "2a", 0, 0, 0], ["Cl", "4e", 0, 0, 0.2436], ["Cl", "16m", 0.2381, 0.2381, 0.114]], "relaxed_in": "r²SCAN+rVV10", "starting_structure": "a calculated one from the Materials Project", "slab": {"atoms": 51, "thickness_A": 19.5, "surface_cell": {"a": 7.05, "b": 9.78, "gamma": 111.1}}}, "values": {"mean_surface_energy_J_per_m2": null, "ionisation_energy_eV": null, "electron_affinity_eV": null}, "ground_state": {"method": "r²SCAN+rVV10", "program": "dft", "energy_above_hull_meV_per_atom": 0, "magnetic_order": "none"}, "notes_on_the_results": {"notes": ["As cut, the slab seems to have an electric field inside, from a polar cut or from charge that passes between its sides, and it wasn't relaxed. Another termination of this face needn't have one. Such a field tilts a slab's levels, and makes its energy depend on its thickness. So its figures are unreliable, and none is given as a value.", "The remaining notes are on the crystal's structure and ground state.", "At its size, the gap in r²SCAN+rVV10 is typically 20 to 40% too narrow, by our tests, and can be under half the real one."], "on_the_method": {"known_error": "None applies, since it gives no value."}}, "run_times": {"this_property": ["The learned potential PET-OMat, first guess at the structure, which DFT may not use (17 atoms): 12 s on 4 vCPUs (AMD EPYC).", "The learned potential PET-OMat, screening and relaxations of candidate slabs, 3 runs (at most 128 atoms): from 85 s (1 face) to 10 min (12 faces) on 16 vCPUs, summing to 16 min.", "r²SCAN+rVV10 single point, 19 runs: from 18 s (34 atoms, 9 k-points, cell with vacuum) to 13 min (170 atoms, 16 k-points, cell with vacuum) on 16 vCPUs (AMD EPYC), summing to 42 min.", "r²SCAN+rVV10 single point, 3 runs (17 atoms): from 14 s (4×4×4 k-mesh) to 36 s (128 k-points) on 4 vCPUs (AMD EPYC), summing to 82 s.", "r²SCAN+rVV10 relaxation in a fixed cell, 7 runs (cell with vacuum): from 29 s (34 atoms, 16 k-points, 7 steps) to 12 min (170 atoms, 12 k-points, 6 steps) on 16 vCPUs (AMD EPYC), summing to 22 min.", "r²SCAN+rVV10 single point with band energies, 3 runs (cell with vacuum): from 47 s (51 atoms, 16 k-points, bands at 16 k-points) to 12 min (170 atoms, 16 k-points, bands at 10 k-points) on 16 vCPUs (AMD EPYC), summing to 16 min.", "r²SCAN+rVV10 single point with band energies, 2 runs (17 atoms, bands at 1 k-point): 9 s (32 k-points) and 15 s (75 k-points) on 4 vCPUs (AMD EPYC).", "HSE06 single point with band energies (17 atoms, 32 k-points, bands at 1 k-point): 26 s on 16 vCPUs (AMD EPYC).", "HSE06 single point, 3 runs (cell with vacuum): from 76 s (34 atoms, 9 k-points) to 11 min (102 atoms, 3 k-points) on 16 vCPUs (AMD EPYC), summing to 16 min.", "Together these used 30 vCPU-hours.", "These runs were for 6 cuts of its faces together."]}}